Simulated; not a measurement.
{"formula": "TeO2", "space_group": "Ima2", "property": "surface energy and band edges", "of": {"face": "(0 1 1)", "terminations": ["half a plane of O, with Te at 0.72 Å beneath it as cut", "half a plane of O, with TeO2 at 1.14 Å beneath it as cut"]}, "method": {"name": "r²SCAN on a slab", "program": "dft"}, "notes": ["The cut leaves half of one plane on each side, and a face that ends in a whole plane can have very different values.", "The cut breaks 2.1 Te–O (1.90 to 2.05 Å) bonds per nm², for the two new faces together.", "The slab's two sides differ, so its energy and stress are their means, and any pair of numbers is in the order of the terminations.", "The slab is bare and stoichiometric. A learned potential (PET-OMat) chose its cut.", "The values leave out spin–orbit coupling.", "The remaining notes are on the crystal's structure and ground state.", "The gap in r²SCAN is typically 20 to 30% too narrow, by our tests.", "With spin–orbit coupling a gap in r²SCAN is usually too narrow, so it needn't be nearer the real one than the gap without."], "caution": "Some of these results are doubtful; see the notes after them.", "values": {"mean_surface_energy_J_per_m2": null, "ionisation_energy_eV": null, "electron_affinity_eV": null}, "structure": {"cell": {"a": 6.885, "b": 13.096, "c": 4.502}, "sites": [["Te", "4b", 0.25, 0.127, 0], ["Te", "4b", 0.25, 0.6437, 0.2071], ["O", "4b", 0.25, 0.5146, 0.517], ["O", "4b", 0.25, 0.7048, 0.5908], ["O", "8c", 0.0556, 0.148, 0.7104]], "relaxed_in": "r²SCAN", "starting_structure": "a calculated one from the Alexandria database", "slab": {"atoms": 120, "thickness_A": 21.3, "surface_cell": {"a": 7.73, "b": 12.43, "gamma": 97.4}}}, "ground_state": {"method": "r²SCAN", "program": "dft", "energy_above_hull_meV_per_atom": 35, "magnetic_order": "none"}, "notes_on_the_results": {"notes": ["As cut, the slab has an electric field inside, from a polar cut or from charge that passes between its sides, and it wasn't relaxed. Another termination of this face needn't have one. Such a field tilts a slab's levels, and makes its energy depend on its thickness. So its figures are unreliable, and none is given as a value.", "The remaining notes are on the crystal's structure and ground state.", "The crystal lies 35 meV per atom above another structure of this formula, a measured one (COD 1520934) in space group P2_12_12_1.", "Another structure of this formula, a measured one (COD 1530871) in space group P4_32_12, lies 34 meV per atom below the crystal."], "on_the_method": {"known_error": "None applies, since it gives no value."}}, "run_times": {"this_property": ["The learned potential PET-OMat, first guess at the structure, which DFT may not use (12 atoms): 11 s on 4 vCPUs (Intel Xeon).", "The learned potential PET-OMat, screening and relaxations of candidate slabs, 4 runs (at most 128 atoms): from 1.8 min (1 face) to 9.5 min (13 faces) on 16 vCPUs (AMD EPYC), summing to 19 min.", "r²SCAN relaxation in a fixed cell, 6 runs (cell with vacuum): from 10 s (24 atoms, 12 k-points, 6 steps) to 34 s (36 atoms, 16 k-points, 11 steps) on 16 vCPUs, summing to 2.1 min.", "r²SCAN single point, 12 runs: from 9 s (12 atoms, 54 k-points) to 47 s (36 atoms, 15 k-points, cell with vacuum) on 4 vCPUs, summing to 5.0 min.", "r²SCAN single point, 14 runs: from 14 s (12 atoms, 1,024 k-points) to 20 min (192 atoms, 20 k-points, cell with vacuum) on 16 vCPUs, summing to 49 min.", "r²SCAN single point with band energies, 3 runs (36 atoms, 15 k-points, cell with vacuum): from 26 s (bands at 26 k-points) to 46 s (bands at 22 k-points) on 16 vCPUs, summing to 1.9 min.", "r²SCAN single point with band energies, 2 runs (12 atoms, bands at 1 k-point): 5 s (32 k-points) and 5 s (45 k-points) on 4 vCPUs (AMD EPYC).", "HSE06 single point with band energies (12 atoms, 32 k-points, bands at 5 k-points): 14 s on 16 vCPUs (AMD EPYC).", "HSE06 single point, 2 runs (24 atoms, cell with vacuum): 17 s (6 k-points) and 47 s (9 k-points) on 16 vCPUs.", "Together these used 20 vCPU-hours.", "These runs were for 7 cuts of its faces together."]}}